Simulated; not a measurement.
{"formula": "C13H10BrNO2", "space_group": "P-1", "property": "electric field gradients and quadrupole couplings", "method": {"name": "r²SCAN+rVV10", "program": "dft", "known_error": "In our tests on 74 crystals, 83 quadrupole couplings of various elements lay typically 10% from the measured ones, and within 25% four times in five, though small ones can be far off."}, "notes": ["The gradients are for atoms at rest. Vzz is the tensor's principal value of largest size. A coupling is the size of eQVzz/h, for the isotope's tabulated quadrupole moment Q (Stone, IAEA, INDC(NDS)-0833, 2021). A site's number counts its element's sites in the structure's order.", "Our tests had no ²H, and no ¹⁴N in a molecule. Where water or a CH₃, NH₃ or NH₄ group turns, a measured coupling is an average, and can be far smaller.", "The remaining notes are on the crystal's structure and ground state.", "In a crystal of molecules, the gap in r²SCAN+rVV10 was typically 35 to 45% narrower than by G₀W₀ in our tests."], "structure": {"cell": {"a": 5.925, "b": 8.572, "c": 11.539, "alpha": 88.75, "beta": 82.79, "gamma": 72.68}, "sites": [["C", "2i", 0.0323, 0.0859, 0.1799], ["C", "2i", 0.0567, 0.9318, 0.2264], ["C", "2i", 0.0669, 0.7216, 0.5384], ["C", "2i", 0.0846, 0.5822, 0.6067], ["C", "2i", 0.1074, 0.5873, 0.2647], ["C", "2i", 0.1075, 0.1515, 0.7899], ["C", "2i", 0.1218, 0.439, 0.3279], ["C", "2i", 0.1557, 0.8446, 0.8836], ["C", "2i", 0.1515, 0.1595, 0.4606], ["C", "2i", 0.2982, 0.0773, 0.8522], ["C", "2i", 0.3219, 0.9245, 0.9003], ["C", "2i", 0.3412, 0.3174, 0.329], ["C", "2i", 0.3546, 0.1779, 0.3934], ["H", "2i", 0.1555, 0.152, 0.1957], ["H", "2i", 0.1961, 0.8794, 0.2808], ["H", "2i", 0.1603, 0.0513, 0.5123], ["H", "2i", 0.2737, 0.6039, 0.2212], ["H", "2i", 0.2685, 0.3797, 0.6602], ["H", "2i", 0.3999, 0.6484, 0.4781], ["H", "2i", 0.4278, 0.141, 0.8622], ["H", "2i", 0.4705, 0.8667, 0.9479], ["H", "2i", 0.4983, 0.3364, 0.2794], ["H", "2i", 0.4771, 0.9169, 0.607], ["O", "2i", 0.2598, 0.7409, 0.4705], ["O", "2i", 0.2989, 0.4705, 0.6064], ["N", "2i", 0.0952, 0.3029, 0.7398], ["Br", "2i", 0.1936, 0.6304, 0.9423]], "relaxed_in": "r²SCAN+rVV10", "starting_structure": "a measured one from the Crystallography Open Database"}, "values": {"sites": {"C1": {"Vzz_1e21_V_per_m2": 2.78, "asymmetry": 0.21}, "C2": {"Vzz_1e21_V_per_m2": 2.61, "asymmetry": 0.1}, "C3": {"Vzz_1e21_V_per_m2": -3.07, "asymmetry": 0.41}, "C4": {"Vzz_1e21_V_per_m2": -2.94, "asymmetry": 0.21}, "C5": {"Vzz_1e21_V_per_m2": 3.72, "asymmetry": 0.27}, "C6": {"Vzz_1e21_V_per_m2": -2.56, "asymmetry": 0.61}, "C7": {"Vzz_1e21_V_per_m2": 1.54, "asymmetry": 0.58}, "C8": {"Vzz_1e21_V_per_m2": -3.36, "asymmetry": 0.8}, "C9": {"Vzz_1e21_V_per_m2": 2.47, "asymmetry": 0.22}, "C10": {"Vzz_1e21_V_per_m2": 2.46, "asymmetry": 0.16}, "C11": {"Vzz_1e21_V_per_m2": 2.5, "asymmetry": 0.21}, "C12": {"Vzz_1e21_V_per_m2": 2.59, "asymmetry": 0.29}, "C13": {"Vzz_1e21_V_per_m2": 2.42, "asymmetry": 0.14}, "H1": {"Vzz_1e21_V_per_m2": 2.83, "asymmetry": 0.06, "isotope": "2H", "quadrupole_coupling_size_MHz": 0.196, "highest_NQR_line_MHz": 0.15}, "H2": {"Vzz_1e21_V_per_m2": 2.81, "asymmetry": 0.07, "isotope": "2H", "quadrupole_coupling_size_MHz": 0.194, "highest_NQR_line_MHz": 0.149}, "H3": {"Vzz_1e21_V_per_m2": 2.87, "asymmetry": 0.07, "isotope": "2H", "quadrupole_coupling_size_MHz": 0.199, "highest_NQR_line_MHz": 0.152}, "H4": {"Vzz_1e21_V_per_m2": 2.64, "asymmetry": 0.06, "isotope": "2H", "quadrupole_coupling_size_MHz": 0.182, "highest_NQR_line_MHz": 0.14}, "H5": {"Vzz_1e21_V_per_m2": 1.85, "asymmetry": 0.32, "isotope": "2H", "quadrupole_coupling_size_MHz": 0.128, "highest_NQR_line_MHz": 0.106}, "H6": {"Vzz_1e21_V_per_m2": 3.7, "asymmetry": 0.14, "isotope": "2H", "quadrupole_coupling_size_MHz": 0.256, "highest_NQR_line_MHz": 0.201}, "H7": {"Vzz_1e21_V_per_m2": 2.88, "asymmetry": 0.06, "isotope": "2H", "quadrupole_coupling_size_MHz": 0.199, "highest_NQR_line_MHz": 0.152}, "H8": {"Vzz_1e21_V_per_m2": 2.89, "asymmetry": 0.06, "isotope": "2H", "quadrupole_coupling_size_MHz": 0.2, "highest_NQR_line_MHz": 0.153}, "H9": {"Vzz_1e21_V_per_m2": 2.89, "asymmetry": 0.08, "isotope": "2H", "quadrupole_coupling_size_MHz": 0.199, "highest_NQR_line_MHz": 0.153}, "H10": {"Vzz_1e21_V_per_m2": 2.93, "asymmetry": 0.07, "isotope": "2H", "quadrupole_coupling_size_MHz": 0.203, "highest_NQR_line_MHz": 0.156}, "O1": {"Vzz_1e21_V_per_m2": 15.0, "asymmetry": 0.78, "isotope": "17O", "quadrupole_coupling_size_MHz": 9.31, "highest_NQR_line_MHz": 2.55}, "O2": {"Vzz_1e21_V_per_m2": 13.4, "asymmetry": 0.57, "isotope": "17O", "quadrupole_coupling_size_MHz": 8.27, "highest_NQR_line_MHz": 2.35}, "N": {"Vzz_1e21_V_per_m2": -6.76, "asymmetry": 0.17, "isotope": "14N", "quadrupole_coupling_size_MHz": 3.34, "highest_NQR_line_MHz": 2.64}, "Br": {"Vzz_1e21_V_per_m2": 73.4, "asymmetry": 0.09, "Vzz_axis": "towards a neighbouring C", "isotope": "79Br", "quadrupole_coupling_size_MHz": 548, "highest_NQR_line_MHz": 274}}}, "ground_state": {"method": "r²SCAN+rVV10", "program": "dft", "energy_above_hull_meV_per_atom": 267, "magnetic_order": "none"}, "notes_on_the_results": {"notes": ["By Löwdin's projections, Br's p orbital along the axis of Vzz holds 1.21 electrons, and the two across it 1.95 each on average. These counts move charge from anions to cations, so they compare only between sites with like neighbours, and to about 0.03 electron. In our tests such counts followed large changes of a gradient, but not always those of about 10%."]}, "run_times": {"this_property": ["r²SCAN+rVV10 single point with electric field gradients (54 atoms, 100 k-points): 29 s on 16 vCPUs (Intel Xeon).", "r²SCAN+rVV10 single point (54 atoms, 100 k-points): 48 s on 16 vCPUs (Intel Xeon).", "Together these used 21 vCPU-minutes."]}}